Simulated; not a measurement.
{"formula": "La2CBr2", "space_group": "R-3m", "property": "spin–orbit splittings at the band edges", "method": {"name": "r²SCAN with spin–orbit coupling", "program": "dft", "known_error": "In our tests on 11 semiconductors with no atom heavier than tellurium, r²SCAN's split-off energies were typically 5% under the measured ones (in Carrier and Wei, arXiv:cond-mat/0403409), while its gaps are usually too narrow, and its spin splittings have had only one test against measurement (Sakano et al., arXiv:1205.3005)."}, "notes": ["The bands, and so the gap, were made self-consistent with spin–orbit coupling, with no atom moved.", "The crystal has an inversion, which with time reversal keeps every level twofold, so no band's spins are split.", "Coordinates of k are in the reciprocal axes of the conventional cell."], "caution": "The crystal's structure or ground state is in some doubt; see the notes after the results.", "structure": {"cell": {"a": 4.031, "c": 29.988}, "sites": [["La", "6c", 0, 0, 0.382], ["C", "3a", 0, 0, 0], ["Br", "6c", 0, 0, 0.2184]], "relaxed_in": "r²SCAN+rVV10", "starting_structure": "a guess, made by putting other elements into a structure that a learned potential had relaxed, and scaling its cell"}, "values": {"r²SCAN_gap_without_the_coupling_eV": 0.63, "r²SCAN_gap_with_the_coupling_eV": 0.62, "valence_top_at": "zone-boundary point k = (0, 0.5, 1)", "conduction_bottom_at": "near k = (0.5, 0, 0.37)", "valence_spin_splitting_meV": 0, "valence_spin_splitting_coefficient_α_eV_Å": 0, "conduction_spin_splitting_meV": 0, "conduction_spin_splitting_coefficient_α_eV_Å": 0}, "ground_state": {"method": "r²SCAN+rVV10", "program": "dft", "energy_above_hull_meV_per_atom": 155, "magnetic_order": "none"}, "notes_on_the_results": {"notes": ["Without the coupling, neither edge is a threefold level that lies clear of the other bands, so no split-off energy is given.", "The remaining notes are on the crystal's structure and ground state.", "At its size, the gap in r²SCAN+rVV10 is typically 20 to 40% too narrow, by our tests, and can be under half the real one."]}, "run_times": {"this_property": ["r²SCAN single point, 2 runs (5 atoms): 6 s (100 k-points) and 8 s (338 k-points) on 4 vCPUs (Intel Xeon).", "r²SCAN single point with band energies, 2 runs (5 atoms, 200 k-points): 7 s (bands at 15 k-points) and 13 s (bands at 106 k-points) on 4 vCPUs (Intel Xeon).", "r²SCAN+SOC single point with band energies (5 atoms, 121 k-points, with a search for the band edges over many further k-points): 19 s on 16 vCPUs (Intel Xeon).", "Together these used 7.3 vCPU-minutes."]}}